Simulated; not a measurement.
{"formula": "LiFe(SeO4)Cl", "space_group": "P2_1/m", "property": "Bader charges", "method": {"name": "r²SCAN+U (U = 2.5 eV on Fe), with Bader's analysis of the density", "program": "our DFT code", "known_error": "In our tests on over 100 crystals, our DFT code's and VASP's mean charges of an element differed by 0.01 e in the median, and by about 0.3 e at most, in perchlorates, where our DFT code's match a calculation with all the electrons."}, "notes": ["Sites are numbered by element in the order of the structure's list, and are given only where an element's atoms differ by 0.05 e or more.", "A Bader charge is not an oxidation state: in a salt it's usually smaller, and in an alloy it also counts how the atoms share the space.", "Our own script averages the atoms' charges, and gives any maximum of the density on a bond between two like atoms of a non-metal or metalloid to those atoms.", "The remaining notes are on the crystal's structure and ground state.", "In our tests on oxides, the gap in r²SCAN with a U missed measured ones by 0.5 eV on average, and was about as often too wide as too narrow.", "r²SCAN+U can choose the wrong magnetic order, or give one to a crystal that really has none."], "values": {"mean_charges_e": {"Li": 0.91, "Fe": 1.52, "Se": 3.0, "Cl": -0.76, "O": -1.17}, "charges_of_unlike_sites_e": {"O1": -1.2, "O2": -1.14, "O3": -1.17}, "mean_basin_volumes_Å3": {"Li": 3.3, "Fe": 10.1, "Se": 8.1, "Cl": 28.8, "O": 15.9}}, "structure": {"cell": {"a": 4.991, "b": 6.813, "c": 6.73, "beta": 91.08}, "sites": [["Li", "2a", 0, 0, 0], ["Fe", "2e", 0.3576, 0.25, 0.2635], ["Se", "2e", 0.5027, 0.25, 0.7658], ["Cl", "2e", 0.8421, 0.25, 0.242], ["O", "2e", 0.2774, 0.25, 0.9459], ["O", "2e", 0.3262, 0.25, 0.5592], ["O", "4f", 0.3016, 0.5562, 0.2142]], "relaxed_in": "r²SCAN+U (U = 2.5 eV on Fe)", "starting_structure": "a calculated one from the Open Quantum Materials Database"}, "ground_state": {"method": "r²SCAN+U", "program": "our DFT code", "energy_above_hull_meV_per_atom": 67, "magnetic_order": "antiferromagnetic"}, "run_times": {"this_property": ["Our DFT code, r²SCAN+U single point with Bader charges (32 atoms, 90 k-points, spin-polarised): 87 s on 16 vCPUs (Intel Xeon)."]}}